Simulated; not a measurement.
{"formula": "SrCa2", "space_group": "P-3m1", "property": "electric field gradients and quadrupole couplings", "method": {"name": "r²SCAN", "program": "dft", "known_error": "In our tests on 74 crystals, none a known magnet or with a U, 83 quadrupole couplings lay typically 10% from the measured ones, but small ones can be far off, and in four salts with nearly degenerate d orbitals Fe's Mössbauer splittings were mostly 1.6 to 3 times too large."}, "notes": ["The gradients are for atoms at rest. Vzz is the tensor's principal value of largest size. A coupling is the size of eQVzz/h, for the isotope's tabulated quadrupole moment Q (Stone, IAEA, INDC(NDS)-0833, 2021).", "The gradients are those of the magnetic state, whose order, uneven filling of the orbitals or slight distortion can give a site a gradient or an asymmetry that the structure's symmetry forbids. Where it makes a site's atoms differ, the largest is given. An NQR line leaves out the hyperfine field of that order, which would split it."], "caution": "Some of these results are doubtful; see the notes after them.", "structure": {"cell": {"a": 4.067, "c": 9.914}, "sites": [["Sr", "1a", 0, 0, 0], ["Ca", "2d", "1/3", "2/3", 0.3409]], "relaxed_in": "r²SCAN", "starting_structure": "a calculated one from the Alexandria database"}, "values": {"sites": {"Sr": {"Vzz_1e21_V_per_m2": -1.56, "asymmetry": 0.0, "isotope": "87Sr", "quadrupole_coupling_size_MHz": 11.5, "highest_NQR_line_MHz": 1.92}, "Ca": {"Vzz_1e21_V_per_m2": 0.24, "asymmetry": 0.0, "Vzz_axis": "along c", "isotope": "43Ca", "quadrupole_coupling_size_MHz": 0.233, "highest_NQR_line_MHz": 0.05}}}, "ground_state": {"method": "r²SCAN", "program": "dft", "energy_above_hull_meV_per_atom": 30, "magnetic_order": "ferromagnetic", "kind_of_order_is_decided_in_this_method": false}, "notes_on_the_results": {"notes": ["At Sr, a coarser mesh of k-points may change the gradient by up to a quarter, or by 0.04 × 10²¹ V/m² where it is small.", "The remaining notes are on the crystal's structure and ground state.", "Another structure of this formula, one built by analogy in space group P-62m, lies 29 meV per atom below the crystal.", "The magnetic order is undecided, since a rougher run with opposed spins, which are slight within the atomic spheres, ended near or below parallel spins and wasn't followed up. DFT often gives a metal weak moments that the real one lacks, so this one's may not be real."]}, "run_times": {"this_property": ["r²SCAN single point with electric field gradients, 2 runs (3 atoms, spin-polarised): 4.7 min (3,087 k-points) and 10 min (9,000 k-points) on 16 vCPUs (AMD EPYC)."]}}